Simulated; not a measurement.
{"formula": "MoB2", "space_group": "P6_3/mmc", "property": "Bader charges", "method": {"name": "r²SCAN, with Bader's analysis of the density", "program": "our DFT code", "known_error": "In our tests on over 100 crystals, our DFT code's and VASP's mean charges of an element differed by 0.01 e in the median, and by about 0.3 e at most, in perchlorates, where our DFT code's match a calculation with all the electrons."}, "notes": ["Sites are numbered by element in the order of the structure's list, and are given only where an element's atoms differ by 0.05 e or more.", "A Bader charge is not an oxidation state: in a salt it's usually smaller, and in an alloy it also counts how the atoms share the space.", "Our own script averages the atoms' charges, and gives any maximum of the density on a bond between two like atoms of a non-metal or metalloid to those atoms.", "Electrons between the atoms, as in an electride, count as an atom's unless the density has a maximum there."], "structure": {"cell": {"a": 3.014, "c": 13.918}, "sites": [["Mo", "4f", "1/3", "2/3", 0.6364], ["B", "2b", 0, 0, 0.25], ["B", "2c", "1/3", "2/3", 0.25], ["B", "4f", "1/3", "2/3", 0.0228]], "relaxed_in": "r²SCAN", "starting_structure": "a calculated one from the Alexandria database"}, "values": {"mean_charges_e": {"Mo": 0.96, "B": -0.48}, "charges_of_unlike_sites_e": {"B1": -0.53, "B2": -0.56, "B3": -0.42}, "mean_basin_volumes_Å3": {"Mo": 12.1, "B": 7.6}}, "ground_state": {"method": "r²SCAN", "program": "our DFT code", "energy_above_hull_meV_per_atom": 0, "magnetic_order": "none"}, "run_times": {"this_property": ["Our DFT code, r²SCAN single point with Bader charges (12 atoms, 1,024 k-points): 20 s on 4 vCPUs (AMD EPYC)."]}}